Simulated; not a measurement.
{"formula": "Sn(HF2)F3", "space_group": "C2/c", "property": "effective masses", "method": {"name": "r²SCAN+rVV10 without spin–orbit coupling or phonons, as the bare bands' conductivity masses, averaged over each edge's carriers at 300 K", "program": "The DFT code and BoltzTraP2 26.3.1", "known_error": "We have no test on bands as narrow as its holes', whose masses depend strongly on the functional, and whose real carriers often hop as small polarons, while in our tests the electrons' masses of 12 semiconductors were 8% off HSE06's."}, "notes": ["A carrier's mass is the harmonic mean over directions.", "The distance to the next band is the least at one k-point, among the states within 0.1 eV of the edge.", "The remaining notes are on the crystal's structure and ground state.", "The gap of a halide in r²SCAN+rVV10 is typically 25 to 35% too narrow, by our tests."], "values": {"electron_mass_mₑ": 0.68, "electron_masses_by_direction_mₑ": {"at 2° from c": 0.57, "at 2° from the normal to the bc plane": 0.7, "along b": 0.8}, "electron_density_of_states_mass_mₑ": 0.67, "effective_density_of_conduction_states_at_300_K_per_cm3": 1.4e+19, "conduction_bottom_at": "Γ", "distance_to_the_next_conduction_band_eV": 2.48, "hole_mass_mₑ": 10, "hole_masses_by_direction_mₑ": {"along b": 5.5, "at 10° from the normal to the bc plane": 11, "at 10° from c": 48}, "hole_density_of_states_mass_mₑ": 15, "effective_density_of_valence_states_at_300_K_per_cm3": 1.4e+21, "valence_top_at": "Γ", "distance_to_the_next_valence_band_eV": 0.0}, "structure": {"cell": {"a": 9.324, "b": 5.517, "c": 7.697, "beta": 121.61}, "sites": [["Sn", "4a", 0, 0, 0], ["H", "4e", 0, 0.3424, 0.25], ["F", "4e", 0, 0.868, 0.25], ["F", "8f", 0.0555, 0.3232, 0.4215], ["F", "8f", 0.2311, 0.0762, 0.1676]], "relaxed_in": "r²SCAN+rVV10", "starting_structure": "a calculated one from the Alexandria database"}, "ground_state": {"method": "r²SCAN+rVV10", "program": "dft", "energy_above_hull_meV_per_atom": 46, "magnetic_order": "none"}, "run_times": {"this_property": ["r²SCAN+rVV10 single point with band energies, 5 runs (14 atoms, 63 k-points): from 7 s (bands at 184 k-points) to 20 s (bands at 294 k-points) on 16 vCPUs, summing to 61 s.", "BoltzTraP2, band interpolation and Boltzmann transport (14 atoms, 7 bands, 539 irreducible k-points): 8 s on 4 vCPUs (AMD EPYC).", "Together these used 17 vCPU-minutes."]}}